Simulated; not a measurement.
{"formula": "LaGeSbO6", "space_group": "P312", "property": "infrared spectrum", "method": {"name": "r²SCAN, from the harmonic vibrations at Γ and the Born charges", "program": "dft", "known_error": "In our tests of r²SCAN on 200 measured infrared and Raman lines of 41 crystals, half of the frequencies were within 1.6% and nine in ten within 7%, soft ones worst, but no intensity was compared with a measurement."}, "notes": ["By symmetry, the optical modes are 3A1, seen in Raman spectra alone; 5A2, seen in infrared spectra alone; and 8E, seen in both Raman and infrared spectra.", "Only a few kinds of bond are examined in naming a mode's motion, so it may also stretch others.", "The lines are at their harmonic, transverse frequencies. Stability away from Γ wasn't calculated. Intensities are areas, averaged over directions and for a mole of the formula as it's written. A relative one has the largest as 100, and is null where symmetry forbids the line. Brackets give the direction of the field that is absorbed. Only the main shares of the kinetic energy are given.", "The values leave out spin–orbit coupling.", "The remaining notes are on the crystal's structure and ground state.", "The gap in r²SCAN is typically 20 to 30% too narrow, by our tests."], "structure": {"cell": {"a": 5.127, "c": 5.246}, "sites": [["La", "1a", 0, 0, 0], ["Ge", "1d", "1/3", "2/3", 0.5], ["Sb", "1f", "2/3", "1/3", 0.5], ["O", "6l", 0.0116, 0.3803, 0.2933]], "relaxed_in": "r²SCAN", "starting_structure": "a calculated one, made by putting other elements into a structure from the Materials Project or the Crystallography Open Database and relaxing it with the learned potential PET-OMat"}, "values": {"infrared_active_lines": 13, "strongest_line_cm-1": 500, "its_intensity_km_per_mol": 1997, "total_intensity_km_per_mol": 6984, "highest_polar_longitudinal_frequency_cm-1": 721, "lines": [{"frequency_cm-1": 120, "symmetry": "E (⊥ c)", "relative_intensity": 19, "raman_active": true, "kinetic_energy": "La 67%"}, {"frequency_cm-1": 139, "symmetry": "A2 (∥ c)", "relative_intensity": 15, "raman_active": false, "kinetic_energy": "La 55%, O 35%"}, {"frequency_cm-1": 171, "symmetry": "A2 (∥ c)", "relative_intensity": 0, "raman_active": false, "kinetic_energy": "Sb 50%, Ge 42%"}, {"frequency_cm-1": 235, "symmetry": "E (⊥ c)", "relative_intensity": 2, "raman_active": true, "kinetic_energy": "O 95%"}, {"frequency_cm-1": 303, "symmetry": "A2 (∥ c)", "relative_intensity": 5, "raman_active": false, "kinetic_energy": "O 78%"}, {"frequency_cm-1": 307, "symmetry": "E (⊥ c)", "relative_intensity": 45, "raman_active": true, "kinetic_energy": "O 81%, Sb 16%"}, {"frequency_cm-1": 343, "symmetry": "A1", "relative_intensity": null, "raman_active": true, "kinetic_energy": "O 100%"}, {"frequency_cm-1": 344, "symmetry": "E (⊥ c)", "relative_intensity": 9, "raman_active": true, "kinetic_energy": "Ge 66%, Sb 26%"}, {"frequency_cm-1": 432, "symmetry": "E (⊥ c)", "relative_intensity": 63, "raman_active": true, "kinetic_energy": "O 93%", "motion": "stretches Ge–O"}, {"frequency_cm-1": 500, "symmetry": "E (⊥ c)", "relative_intensity": 100, "raman_active": true, "kinetic_energy": "O 90%", "motion": "stretches Sb–O and Ge–O"}, {"frequency_cm-1": 512, "symmetry": "A2 (∥ c)", "relative_intensity": 69, "raman_active": false, "kinetic_energy": "O 69%, Ge 21%", "motion": "stretches Ge–O"}, {"frequency_cm-1": 547, "symmetry": "E (⊥ c)", "relative_intensity": 0, "raman_active": true, "kinetic_energy": "O 100%", "motion": "stretches Sb–O"}, {"frequency_cm-1": 614, "symmetry": "A2 (∥ c)", "relative_intensity": 15, "raman_active": false, "kinetic_energy": "O 91%", "motion": "stretches Sb–O"}, {"frequency_cm-1": 649, "symmetry": "A1", "relative_intensity": null, "raman_active": true, "kinetic_energy": "O 100%", "motion": "stretches Ge–O"}, {"frequency_cm-1": 677, "symmetry": "E (⊥ c)", "relative_intensity": 6, "raman_active": true, "kinetic_energy": "O 97%", "motion": "stretches Sb–O"}, {"frequency_cm-1": 704, "symmetry": "A1", "relative_intensity": null, "raman_active": true, "kinetic_energy": "O 100%", "motion": "stretches Sb–O"}]}, "ground_state": {"method": "r²SCAN", "program": "dft", "energy_above_hull_meV_per_atom": 0, "magnetic_order": "none"}, "notes_on_the_results": {"notes": ["The Born charges, as means over directions and each element's atoms, are 4.42 for La, 3.94 for Ge, 4.47 for Sb and −2.14 for O. A line's dipole needn't follow from the mean Born charges, since their principal values run from −2.80 to −1.30 for O."]}, "run_times": {"this_property": ["r²SCAN DFPT Γ-point phonons, permittivity and Born charges with their ground state (9 atoms, 81 k-points, further k-points of its own for the field's response): 40 s on 4 vCPUs (Intel Xeon 6975P-C)."]}}